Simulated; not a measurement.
{"formula": "Ta3VIr4", "space_group": "P2/m", "property": "Bader charges", "method": {"name": "r²SCAN, with Bader's analysis of the density", "program": "our DFT code", "known_error": "In our tests on over 100 crystals, our DFT code's and VASP's mean charges of an element differed by 0.01 e in the median, and by about 0.3 e at most, in perchlorates, where our DFT code's match a calculation with all the electrons."}, "notes": ["Sites are numbered by element in the order of the structure's list, and are given only where an element's atoms differ by 0.05 e or more.", "A Bader charge is not an oxidation state: in a salt it's usually smaller, and in an alloy it also counts how the atoms share the space.", "Our own script averages the atoms' charges, and gives any maximum of the density on a bond between two like atoms of a non-metal or metalloid to those atoms.", "Electrons between the atoms, as in an electride, count as an atom's unless the density has a maximum there.", "The values leave out spin–orbit coupling."], "structure": {"cell": {"a": 4.752, "b": 2.85, "c": 9.3, "beta": 102.78}, "sites": [["Ta", "1a", 0, 0, 0], ["Ta", "2m", 0.2736, 0, 0.7393], ["V", "1g", 0.5, 0, 0.5], ["Ir", "1e", 0.5, 0.5, 0], ["Ir", "1f", 0, 0.5, 0.5], ["Ir", "2n", 0.2355, 0.5, 0.2527]], "relaxed_in": "r²SCAN", "starting_structure": "a calculated one from the Alexandria database"}, "values": {"mean_charges_e": {"Ta": 1.35, "V": 1.08, "Ir": -1.29}, "charges_of_unlike_sites_e": {"Ta1": 1.41, "Ta2": 1.33, "Ir1": -1.32, "Ir2": -1.26, "Ir3": -1.28}, "mean_basin_volumes_Å3": {"Ta": 12.5, "V": 9.9, "Ir": 18.8}}, "ground_state": {"method": "r²SCAN", "program": "our DFT code", "energy_above_hull_meV_per_atom": 36, "magnetic_order": "none"}, "run_times": {"this_property": ["Our DFT code, r²SCAN single point with Bader charges (8 atoms, 840 k-points): 19 s on 16 vCPUs (AMD EPYC)."]}}